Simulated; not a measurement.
{"formula": "B2O3", "space_group": "Cmc2_1", "property": "lattice thermal conductivity", "of": {"temperature_K": 300}, "method": {"name": "the phonons' Boltzmann equation with three-phonon, four-phonon and isotope scattering, and wave-like tunnelling between branches, on forces from r²SCAN", "program": "The DFT code, phono3py 4.13 and FourPhonon 1.3, with our own scripts for the force constants", "known_error": "In our test of r²SCAN near 300 K on 44 crystals that are bonded in three dimensions, it lay typically 13% above single crystals' measured values and 50% above polycrystals', and one in ten was off by a factor of 2."}, "notes": ["The conductivity is a mean over directions, for the perfect lattice as it is at 0 K, whether or not that survives to this temperature.", "The force constants were fitted to the forces in 142 randomly displaced supercells, with Born charges found by perturbation theory with r²SCAN.", "The strongest bonds set the cubic forces' share, which says little of a loosely held atom.", "The carriers' medians are weighted by the heat that each mode carries, and that of the free path needn't be the product of the other two. These medians follow whichever modes still carry the heat, so more scattering can raise them.", "Branches are counted from the lowest at each wavevector.", "The phonons' mesh has 990 wavevectors, and a listed mode's share of the heat is that of all its equivalent wavevectors together. The modes nearest Γ also stand for the longer waves that the mesh misses, so their shares, and those of the lowest frequencies, depend on the mesh.", "The grains' walls are taken to scatter every phonon. The values by axis within one grain have the bulk crystal's tunnelling.", "An element's sites are numbered in the order in which the structure lists them.", "Wavevectors q are in the reciprocal axes of the conventional cell.", "The remaining notes are on the crystal's structure and ground state.", "The measured crystal that matches it was made under high pressure, and may be only metastable at normal pressure.", "A real form can lie above another if it is made at high pressure or temperature. DFT can also misrank two forms, as r²SCAN puts rutile above anatase, and hcp Co above bcc.", "The gap in r²SCAN is typically 20 to 30% too narrow, by our tests."], "caution": "The crystal's structure or ground state is in some doubt; see the notes after the results.", "values": {"conductivity_W_per_m_K": 110, "conductivity_by_axis_W_per_m_K": {"a": 120, "b": 100, "c": 120}, "isotopically_pure_conductivity_W_per_m_K": 110, "conductivity_in_100_nm_grains_W_per_m_K": 45, "conductivity_by_axis_within_one_100_nm_grain_W_per_m_K": {"a": 52, "b": 40, "c": 44}, "frequency_below_which_heat_is_carried_in_100_nm_grains_cm-1": {"50%": 245, "90%": 477}, "percent_of_heat_by_the_lowest_three_branches_in_100_nm_grains": 64, "lattice_thermal_diffusivity_mm2_per_s": 45, "isochoric_heat_capacity_MJ_per_m3_K": 2.49, "heat_carriers": {"median_free_path_nm": 160, "median_speed_km_per_s": 6.6, "median_lifetime_ps": 21, "percent_of_heat_capacity_that_carries_half_the_heat": 1.7}, "frequency_below_which_heat_is_carried_cm-1": {"50%": 169, "90%": 371}, "percent_of_heat_by_frequency_cm-1": {"0 to 50": 2, "50 to 100": 23, "100 to 150": 21, "150 to 200": 15, "200 to 250": 14, "250 to 300": 9, "300 to 350": 5, "350 to 400": 4, "400 to 450": 2, "450 to 500": 1, "over 500": 4}, "percent_of_heat_by_branch": {"1": 29, "2": 31, "3": 22, "4": 4, "5": 4, "6": 3, "7 to 30": 8}, "modes_that_carry_the_most_heat": [{"branch": 3, "at": "q = (1/5, 0, 0)", "equivalent_wavevectors": 2, "frequency_cm-1": 107, "speed_km_per_s": 12, "lifetime_ps": 76, "percent_of_heat": 2.3}, {"branch": 2, "at": "q = (1/5, 0, 1/11)", "equivalent_wavevectors": 4, "frequency_cm-1": 96, "speed_km_per_s": 8.4, "lifetime_ps": 96, "percent_of_heat": 2.2}, {"branch": 3, "at": "q = (0, 0, 1/11)", "equivalent_wavevectors": 2, "frequency_cm-1": 95, "speed_km_per_s": 12, "lifetime_ps": 83, "percent_of_heat": 2.1}, {"branch": 1, "at": "q = (0, 0, 1/11)", "equivalent_wavevectors": 2, "frequency_cm-1": 49, "speed_km_per_s": 6.7, "lifetime_ps": 280, "percent_of_heat": 2.1}, {"branch": 2, "at": "q = (1/5, 1/9, 1/11)", "equivalent_wavevectors": 8, "frequency_cm-1": 111, "speed_km_per_s": 7.5, "lifetime_ps": 61, "percent_of_heat": 1.9}, {"branch": 2, "at": "q = (0, 1/9, 0)", "equivalent_wavevectors": 2, "frequency_cm-1": 64, "speed_km_per_s": 7.9, "lifetime_ps": 150, "percent_of_heat": 1.8}, {"branch": 1, "at": "q = (0, 1/9, 0)", "equivalent_wavevectors": 2, "frequency_cm-1": 56, "speed_km_per_s": 7.0, "lifetime_ps": 190, "percent_of_heat": 1.8}, {"branch": 1, "at": "q = (0, 1/9, 1/11)", "equivalent_wavevectors": 4, "frequency_cm-1": 75, "speed_km_per_s": 6.8, "lifetime_ps": 120, "percent_of_heat": 1.8}], "heat_capacity_weighted_anharmonic_linewidth_percent_of_frequency": 0.35, "cubic_forces_at_classical_thermal_displacements_percent_of_harmonic": 10, "four_phonon_percent_of_heat_carrying_phonons_scattering": 2, "tunnelling_percent_of_conductivity": 0}, "measured": ["Measured on B2O3 (amorphous): thermal conductivity 0.52 W/(m K) (298 K, hot-wire).", "Measured on B2O3 (amorphous): thermal conductivity 0.58 W/(m K) (300 K)."], "structure": {"cell": {"a": 7.809, "b": 4.617, "c": 4.132}, "sites": [["B", "8b", 0.1651, 0.1591, 0], ["O", "4a", 0, 0.2453, 0.9325], ["O", "8b", 0.2091, 0.1304, 0.3505]], "relaxed_in": "r²SCAN", "starting_structure": "a measured one from the Crystallography Open Database"}, "ground_state": {"method": "r²SCAN", "program": "dft", "energy_above_hull_meV_per_atom": 11, "magnetic_order": "none"}, "notes_on_the_results": {"notes": ["The conductivity would be 2% higher without four-phonon scattering, and 1% lower in the relaxation-time approximation.", "Our own correction for the longest sound waves, which phono3py's mesh samples poorly, gives 13% of the conductivity.", "By the fitted force constants, the lowest optical mode at Γ is 289 cm⁻¹, with 92% of its kinetic energy on O (49% on O1 and 43% on O2); and the lowest mode of the waves that double the cell, at the zone-boundary point q = (1, 0, 0), is 127 cm⁻¹, with 75% of its kinetic energy on O (70% on O2) and 25% on B.", "A separate calculation of its harmonic spectrum, by frozen waves, found no imaginary mode at its own wavevectors.", "The remaining notes are on the crystal's structure and ground state.", "The crystal lies 11 meV per atom above another structure of this formula, a measured one (COD 1510796) in space group P3_121."]}, "run_times": {"this_property": ["Drawing of randomly displaced supercells: 2 s on 4 vCPUs (AMD EPYC).", "r²SCAN single point, 144 runs: from 5 s (30 atoms, 2×2×2 k-mesh) to 19 s (50 atoms, 12 k-points) on 4 vCPUs (AMD EPYC), summing to 24 min.", "r²SCAN single point, 2 runs (50 atoms, 16 k-points): 8 to 9 s each on 16 vCPUs (AMD EPYC).", "r²SCAN DFPT permittivity and Born charges with their ground state (10 atoms, 120 k-points, further k-points of its own for the field's response): 10 s on 4 vCPUs (AMD EPYC).", "phono3py and FourPhonon, phonon Boltzmann transport with three-phonon scattering and randomly sampled four-phonon processes, after a fit of force constants to given forces (10 atoms, 990 three-phonon q-points): 5.2 min on 16 vCPUs (Intel Xeon).", "Together these used 3.1 vCPU-hours."]}}